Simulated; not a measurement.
{"formula": "BaPdCuGe2", "space_group": "I-4m2", "property": "optical response and colour of a metal", "method": {"name": "r²SCAN", "program": "dft", "known_error": "In our tests on 21 metals, its reflectance near 633 nm missed the measured one by 4 percentage points in the median, but by 19 to 28 in copper, TiN and AuAl₂, and in an earlier test by 38 in VN."}, "notes": ["The spectrum is that of independent particles, without local fields or spin–orbit coupling. The free electrons' damping isn't calculated, but taken as 0.1 eV. The transitions between bands are smeared by 0.1 eV, and their lifetimes, which would smooth peaks and dips, are left out.", "A reflectance is a flat surface's at normal incidence, and the colour is that of its mirror reflection in daylight. They and ε are means over polarisations. The film is free-standing and has that mean ε, and the sunlight is AM1.5G. The sphere is far smaller than the wavelength, and a value for a range is a mean over photon energy.", "r²SCAN puts the filled d bands of Cu too high, so any transitions from them begin too low, in a true metal by some tenths of an eV.", "The lowest plasmon is taken as the first energy at which ε₁ rises through zero with an ε₂ under 2, or under 5 if that zero is sharp. The strongest peak of energy loss can lie far higher. Over 8 eV ε₁ often grazes zero, so the plasmon can be many eV wide, and another zero could have counted. Its energy hasn't been tested against measurement."], "values": {"unscreened_plasma_energy_of_free_electrons_eV": 4.83, "least_unscreened_plasma_energy_over_polarisations_eV": 4.49, "polarisation_of_plasmon_and_onset": "across c", "lowest_plasmon_eV": 12.2, "interband_onset_eV": null, "reflectance_percent": {"450 nm": 47, "550 nm": 53, "633 nm": 56, "650 nm": 58}, "permittivity_at_633_nm": {"ε1": -4.8, "ε2": 15}, "interband_ε2": {"0.5 eV": 22, "0.75 eV": 15, "1 eV": 15, "1.25 eV": 11, "1.5 eV": 12, "2 eV": 14, "3 eV": 7.5, "5 eV": 6.9}, "plasmonic_quality_−ε1/ε2_at_633_nm": 0.32, "colour_CIELAB": {"L*": 78, "a*": 0, "b*": 5, "C*": 5}, "sunlight_absorbed_by_an_opaque_piece_percent": 44, "daylight_through_a_10_nm_film_percent": 33, "width_of_hyperbolic_range_eV": 0.0, "absorption_of_a_small_sphere_in_water_um2_per_um3": {"400 to 700 nm": 26, "700 to 1350 nm": 8.6}, "mean_interband_ε2_from_800_to_2500_nm": 14}, "structure": {"cell": {"a": 4.404, "c": 10.98}, "sites": [["Ba", "2a", 0, 0, 0], ["Pd", "2c", 0, 0.5, 0.25], ["Cu", "2d", 0, 0.5, 0.75], ["Ge", "4e", 0, 0, 0.3576]], "relaxed_in": "r²SCAN", "starting_structure": "a calculated one from the Alexandria database"}, "ground_state": {"method": "r²SCAN", "program": "dft", "energy_above_hull_meV_per_atom": 51, "magnetic_order": "none"}, "notes_on_the_results": {"notes": ["The free electrons' plasma energy is 4.83 eV (5.0 across c and 4.5 along c). The plasmon is given for light polarised across c, where the crystal conducts best. That polarisation's ε₁ first rises through zero at 1.35 eV, but with an ε₂ of 9.2 that is too damped to count as a plasmon. The lowest zero that is sharp, or has little loss, is the plasmon at 12.20 eV.", "Up to 8 eV, the mean ε₂ of the transitions between bands has local peaks of 23 at 1.8 eV and 8.2 at 4.3 eV. For light polarised across c, the ε₂ of the transitions between bands is already over 1 at 0.3 eV, the lowest energy that is looked at, so no onset is given. A clear window, in which it stays under 1 just above the plasmon, is looked for only where the plasmon lies under 5 eV.", "At 633 nm, by axis, ε is −2.8 + 14i across c and −8.8 + 18i along c. Depending on the polarisation, it reflects 52% across c and 63% along c, a contrast of 11 points.", "Between 0.5 and 5 eV, a small sphere of it in water absorbs with its most prominent peak at 2.99 eV, where its cross-section for each volume is 45 μm² per μm³ and ε is −1.9 + 3.7i for the polarisation that absorbs most. By 5 eV that cross-section has risen further, to 61. The sphere's plasmon needs ε₁ near −3.5 and a small ε₂.", "From 4.76 eV to 5.81 eV, ε₁ is negative for one polarisation and positive for another, and that is the widest of several such stretches. But to count as hyperbolic it has to be larger in size than ε₂ in both, and no such range is 0.05 eV wide. Within that stretch it comes nearest at 5.56 eV, where ε is −1.0 + 6.4i across c and 0.52 + 6.1i along c."]}, "run_times": {"this_property": ["r²SCAN single point with independent-particle optics (5 atoms, 576 k-points, 80 bands, k·p interpolation between the k-points): 58 s on 4 vCPUs (AMD EPYC)."]}}